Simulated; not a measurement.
{"formula": "Y2Co7", "space_group": "R-3m", "property": "a calculation that gave no result", "of": {"calculation": "the vibrations' shifts with pressure"}, "method": {"name": "the vibrations' shifts with pressure, for the crystal as relaxed in r²SCAN", "program": "dft"}, "notes": ["The remaining notes are on the crystal's structure and ground state.", "r²SCAN puts the magnetic metals Cr, Fe and Co too low in energy beside many of their compounds, so one that has been made can seem unstable, most of all where that element is among its competing phases.", "r²SCAN can give a metal moments that are too large, or that the real one lacks, and can choose the wrong order."], "structure": {"cell": {"a": 5.018, "c": 35.619}, "sites": [["Y", "6c", 0, 0, 0.3504], ["Y", "6c", 0, 0, 0.4481], ["Co", "3a", 0, 0, 0], ["Co", "6c", 0, 0, 0.1145], ["Co", "6c", 0, 0, 0.2234], ["Co", "9d", 0.5, 0, 0.5], ["Co", "18h", 0.1615, 0.8385, 0.9416]], "relaxed_in": "r²SCAN", "starting_structure": "a calculated one from the Materials Project"}, "ground_state": {"method": "r²SCAN", "program": "dft", "energy_above_hull_meV_per_atom": 35, "magnetic_order": "ferromagnetic"}, "notes_on_the_results": {"notes": ["The force constants of the relaxed, squeezed and stretched cells couldn't all be had. The electrons, or their response, did not reach self-consistency."]}, "run_times": {"this_calculation": ["r²SCAN relaxation in a fixed cell, 7 runs (18 atoms, 432 k-points, spin-polarised): from 2.7 min (3 steps) to 5.3 min (6 steps) on 16 vCPUs (AMD EPYC), summing to 25 min.", "r²SCAN finite-difference Γ-point phonons with their ground state, with its SCF unconverged, 3 runs (18 atoms, 432 k-points, spin-polarised): 34 to 44 min each on 16 vCPUs (Intel Xeon), summing to 1.9 h.", "Together these used 38 vCPU-hours."]}}